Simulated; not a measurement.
{"formula": "La4NiSn", "space_group": "P2_1/m", "property": "electric field gradients and quadrupole couplings", "method": {"name": "r²SCAN", "program": "our DFT code", "known_error": "These runs use our DFT code's usual PAW data, as the ground state did."}, "notes": ["The gradients are for atoms at rest. Vzz is the tensor's principal value of largest size. A coupling is the size of eQVzz/h, for the isotope's tabulated quadrupole moment Q (Stone, IAEA, INDC(NDS)-0833, 2021). A site's number counts its element's sites in the structure's order.", "Spin–orbit coupling is left out, which can move the gradients at and beside Sn. In our tests it moved some heavy elements' by next to nothing, and Bi's in Bi₂Se₃ by over half.", "The gradients are those of the magnetic state, whose order, uneven filling of the orbitals or slight distortion can give a site a gradient or an asymmetry that the structure's symmetry forbids. Where it makes a site's atoms differ, the largest is given. An NQR line leaves out the hyperfine field of that order, which would split it.", "The remaining notes are on the crystal's structure and ground state.", "r²SCAN can give a metal moments that are too large, or that the real one lacks, and can choose the wrong order."], "caution": "Some of these results are doubtful; see the notes after them.", "structure": {"cell": {"a": 6.076, "b": 7.133, "c": 8.74, "beta": 100.97}, "sites": [["La", "2e", 0.096, 0.25, 0.0462], ["La", "2e", 0.8096, 0.25, 0.6106], ["La", "4f", 0.3853, 0.5039, 0.7779], ["Ni", "2e", 0.6504, 0.25, 0.9486], ["Sn", "2e", 0.2457, 0.25, 0.4293]], "relaxed_in": "r²SCAN", "starting_structure": "a calculated one from the Alexandria database"}, "values": {"sites": {"La1": {"Vzz_1e21_V_per_m2": -7.61, "asymmetry": 0.28, "Vzz_axis": "at 59° to its shortest bond (to Ni)", "isotope": "139La", "quadrupole_coupling_size_MHz": 37.9, "highest_NQR_line_MHz": 8.06}, "La2": {"Vzz_1e21_V_per_m2": 5.45, "asymmetry": 0.54, "Vzz_axis": "at 45° to its shortest bond (to Ni)", "isotope": "139La", "quadrupole_coupling_size_MHz": 27.1, "highest_NQR_line_MHz": 5.64}, "La3": {"Vzz_1e21_V_per_m2": -11.6, "asymmetry": 0.79, "Vzz_axis": "at 77° to its shortest bond (to Ni)", "isotope": "139La", "quadrupole_coupling_size_MHz": 58.0, "highest_NQR_line_MHz": 11.6}, "Ni": {"Vzz_1e21_V_per_m2": 6.92, "asymmetry": 0.64, "isotope": "61Ni", "quadrupole_coupling_size_MHz": 27.1, "highest_NQR_line_MHz": 14.5}, "Sn": {"Vzz_1e21_V_per_m2": -5.41, "asymmetry": 0.34}}}, "ground_state": {"method": "r²SCAN", "program": "our DFT code", "energy_above_hull_meV_per_atom": 41, "magnetic_order": "antiferromagnetic"}, "notes_on_the_results": {"notes": ["The gradient at Ni is less sure than the known error says. In our repeats of gradients over 0.3 × 10²¹ V/m² that passed our other checks, our DFT code's and VASP's sizes differed by over a quarter at 17 of 48 sites of Ni, against 4% of the sites of most other elements.", "At Ni and Sn, a coarser mesh of k-points may change the gradient by up to a quarter, or by 0.04 × 10²¹ V/m² where it is small."]}, "run_times": {"this_property": ["Our DFT code, r²SCAN single point with electric field gradients (12 atoms, 528 k-points, spin-polarised): 8.8 min on 16 vCPUs (Intel Xeon).", "Our DFT code, r²SCAN single point with electric field gradients on a coarser k-mesh as a check (12 atoms, 240 k-points, spin-polarised): 6.2 min on 16 vCPUs (Intel Xeon).", "Together these used 4.0 vCPU-hours."]}}